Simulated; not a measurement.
{"formula": "NiFe2O4", "space_group": "Imma", "property": "the electronic and static permittivities, Born charges and optical vibrations at Γ", "method": {"name": "the dielectric response, starting from the crystal as relaxed in r²SCAN+rVV10", "program": "our DFT code", "run_in": "PBEsol+U", "as_run": ["Perturbation theory here doesn't take r²SCAN+rVV10 with spin, so the crystal was relaxed again in PBEsol+U, with a U of 3.5 eV on Fe and 6.2 eV on Ni. Its cell is then 2.2% larger, and its gap on the k-mesh is 1.11 eV."], "in_general": "Perturbation theory gives the electronic permittivity and Born charges, without dispersion corrections. Where it can't take the ground state's functional, the crystal is relaxed in another. Harmonic vibrations give the ions' part. Against measurements, r²SCAN's electronic permittivity was typically 5% off (HSE06's 2%), at worst 31% high or 66% low, and the top frequency 3%. Across 120 crystals, r²SCAN's static permittivity was typically 4% off below 20, and 21% above. Our DFT code gives the electrons' response and force constants. A repeat uses VASP. Our own scripts take slopes where VASP gives only forces or Berry phases, impose symmetry and sum rules, find the modes, and apply Gonze and Lee's formulas.", "caveats": ["In our tests on other crystals, without a U, PBEsol's electronic permittivity was typically 10% above measurement, and more at narrow gaps.", "The real crystal is a cubic inverse spinel, with Ni and Fe mixed on the octahedral sites. This is an ordered model of it, in Imma, whose a and b axes lie at 45° to the cube's."]}, "notes": ["Our DFT code calculated the response to a field and the vibrations at Γ by perturbation theory in PBEsol+U, for the relaxed crystal, in its magnetic order."], "values": {"electronic_permittivity": 6.88, "static_permittivity": 15.6, "refractive_index": 2.624, "birefringence": 0.05, "lowest_optical_vibration_at_Γ_in_cm⁻¹": 139, "highest_vibration_at_Γ_without_the_longitudinal_shift_in_cm⁻¹": 677, "highest_vibration_at_Γ_with_the_longitudinal_shift_in_cm⁻¹": 677}, "structure": {"cell": {"a": 5.87, "b": 5.869, "c": 8.239}, "sites": [["Ni", "4a", 0, 0, 0], ["Fe", "4c", 0.25, 0.25, 0.25], ["Fe", "4e", 0, 0.25, 0.6224], ["O", "8h", 0, 0.0135, 0.2479], ["O", "8i", 0.24, 0.25, 0.0081]], "relaxed_in": "r²SCAN+rVV10", "starting_structure": "a calculated one from the Materials Project"}, "notes_on_the_results": {"notes": ["Perturbation theory here doesn't take r²SCAN+rVV10 with spin, so the crystal was relaxed again in PBEsol+U, with a U of 3.5 eV on Fe and 6.2 eV on Ni. Its cell is then 2.2% larger, and its gap on the k-mesh is 1.11 eV. In our tests on other crystals, without a U, PBEsol's electronic permittivity was typically 10% above measurement, and more at narrow gaps.", "Electronic permittivity ε∞, with the ions held: 6.94 along a, 6.73 along b and 6.99 along c, with a mean of 6.88. Well below the gap and above the vibrations, the mean gives a refractive index of 2.624, and the birefringence is 0.050.", "Born charges in e, as means over directions: Ni +2.00 (principal values +1.61, +2.17 and +2.21), Fe1 +3.85 (principal values +3.32, +3.88 and +4.35), Fe2 +3.26, O1 −2.36 (principal values −3.24, −2.17 and −1.67), O2 −2.19 (principal values −3.20, −1.88 and −1.50).", "Static permittivity, with the ions free and the cell held: 18.2 along a, 13.8 along b and 15.0 along c, with a mean of 15.6. Of the 8.77 that the ions add to the mean, 1.87 comes from the vibration at 321 cm⁻¹ (kinetic energy 54% O, 30% Ni and 16% Fe), 1.10 from that at 363 cm⁻¹ (72% O, 18% Ni and 10% Fe) and 1.00 from that at 358 cm⁻¹ (47% O, 33% Ni and 20% Fe). The lowest vibration that adds 0.1 or more is at 142 cm⁻¹ (67% Fe and 24% Ni), and adds 0.36. The polar vibrations' mean frequency, weighted by what each adds and taken over inverse squares, is 299 cm⁻¹.", "Optical vibrations at Γ, without the longitudinal shift, run from 139 to 677 cm⁻¹, and number 39. The lowest one's kinetic energy is 71% Fe and 21% Ni, and the highest one's 100% O. With the field that a long polar wave brings, the polar vibrations reach 675 cm⁻¹ at most, so the highest frequency is still the 677 of one that isn't polar."]}, "run_times": {"this_calculation": ["Our DFT code, PBEsol+U single point, 2 runs (14 atoms, spin-polarised): 14 s (4×4×4 k-mesh) and 41 s (300 k-points) on 4 vCPUs (AMD EPYC).", "Our DFT code, PBEsol+U relaxation (14 atoms, 4×4×4 k-mesh, spin-polarised, 5 steps): 46 s on 4 vCPUs (AMD EPYC).", "Our DFT code, PBEsol+U single point with band energies (14 atoms, 300 k-points, bands at 93 k-points, spin-polarised): 15 s on 16 vCPUs (AMD EPYC).", "Our DFT code, PBEsol+U single point with band energies (14 atoms, 300 k-points, bands at 4 k-points, spin-polarised): 31 s on 4 vCPUs (AMD EPYC).", "Our DFT code, PBEsol+U DFPT Γ-point phonons, permittivity and Born charges with their ground state (14 atoms, 5×5×5 k-mesh, 6×6×6 k-mesh for the field's response in a reduced basis, spin-polarised): 4.9 min on 16 vCPUs (AMD EPYC).", "Together these used 91 vCPU-minutes."]}}